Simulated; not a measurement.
{"formula": "C9H12N2O3S", "space_group": "P-1", "property": "relaxed structure and formation energy", "method": {"name": "r²SCAN+rVV10", "program": "dft", "known_error": "On molecular and organic crystals with hydrogen in our tests, none with a Hubbard U, it put 14 formation energies 0.1 eV per atom below their measured enthalpies, and made volumes 5% too small, on average. Its competing phases and elements may have used any of our builds. Put on one zero, their energies agreed within 0.13 meV per atom in nine of ten, but about one magnetic run in fifty ended in another state."}, "notes": ["The hull is built from a list of measured and predicted phases of these elements, in the same method. Most of those were relaxed by a learned potential and then loosely by DFT, which in a few left the potential's cell as it was.", "The formation energy leaves out zero-point energy, which matters with so much hydrogen, and in our tests those of compounds rich in N–H bonds lay 0.06 to 0.19 eV per atom below their measured enthalpies.", "The cohesive energy is relative to free atoms, and not to free molecules.", "An organic compound can lie far above the hull and still keep, since its bonds change only over high barriers.", "The groups are judged by their atoms' distances, and leave out bonds to metals.", "A label such as C1 counts that element's sites, in the structure's order.", "The formation energy is relative to graphite, H₂ molecules, O₂ molecules, N₂ molecules and orthorhombic S₈.", "Our list of phases has no other structure of this formula, so none was compared.", "In a crystal of molecules, the gap in r²SCAN+rVV10 was typically 35 to 45% narrower than by G₀W₀ in our tests."], "structure": {"cell": {"a": 5.213, "b": 8.222, "c": 11.999, "alpha": 90.94, "beta": 92.58, "gamma": 96.83}, "sites": [["C", "2i", 0.0521, 0.2091, 0.4308], ["C", "2i", 0.0658, 0.6934, 0.3914], ["C", "2i", 0.1034, 0.702, 0.5066], ["C", "2i", 0.1259, 0.2231, 0.6598], ["C", "2i", 0.1618, 0.2256, 0.7767], ["C", "2i", 0.2244, 0.597, 0.3212], ["C", "2i", 0.2791, 0.659, 0.9577], ["C", "2i", 0.2869, 0.1315, 0.596], ["C", "2i", 0.4014, 0.0935, 0.1268], ["H", "2i", 0.1295, 0.758, 0.7082], ["H", "2i", 0.099, 0.503, 0.2728], ["H", "2i", 0.1274, 0.7381, 0.9434], ["H", "2i", 0.2, 0.5302, 0.9513], ["H", "2i", 0.2513, 0.6415, 0.5492], ["H", "2i", 0.2734, 0.0529, 0.1925], ["H", "2i", 0.327, 0.6767, 0.2615], ["H", "2i", 0.3549, 0.0658, 0.4336], ["H", "2i", 0.3655, 0.538, 0.3708], ["H", "2i", 0.3012, 0.0769, 0.0449], ["H", "2i", 0.3798, 0.6867, 0.0387], ["H", "2i", 0.4259, 0.9694, 0.8679], ["O", "2i", 0.0294, 0.1902, 0.322], ["O", "2i", 0.3531, 0.6676, 0.7418], ["O", "2i", 0.4572, 0.0528, 0.6363], ["N", "2i", 0.1869, 0.2294, 0.8734], ["N", "2i", 0.2415, 0.134, 0.4814], ["S", "2i", 0.5105, 0.691, 0.8519]], "relaxed_in": "r²SCAN+rVV10", "before_relaxation": {"source": "a measured one from the Crystallography Open Database", "space_group": "P-1", "cell": {"a": 5.306, "b": 8.446, "c": 12.146, "alpha": 91.81, "beta": 92.98, "gamma": 94.58}, "sites": [["C", "2i", 0.0509, 0.209, 0.4335], ["C", "2i", 0.0665, 0.6957, 0.3904], ["C", "2i", 0.1029, 0.7046, 0.5053], ["C", "2i", 0.1241, 0.2202, 0.6594], ["C", "2i", 0.1617, 0.2223, 0.7759], ["C", "2i", 0.2261, 0.6006, 0.3212], ["C", "2i", 0.2715, 0.6634, 0.9587], ["C", "2i", 0.2837, 0.1287, 0.5962], ["C", "2i", 0.4215, 0.1102, 0.1295], ["H", "2i", 0.098, 0.773, 0.701], ["H", "2i", 0.1181, 0.5192, 0.2779], ["H", "2i", 0.133, 0.7311, 0.9435], ["H", "2i", 0.203, 0.5524, 0.9605], ["H", "2i", 0.2336, 0.651, 0.5407], ["H", "2i", 0.2956, 0.0788, 0.1827], ["H", "2i", 0.3176, 0.6706, 0.2712], ["H", "2i", 0.328, 0.07, 0.441], ["H", "2i", 0.3478, 0.5493, 0.3688], ["H", "2i", 0.3491, 0.0864, 0.0544], ["H", "2i", 0.3574, 0.6958, 0.0302], ["H", "2i", 0.4286, 0.9489, 0.8579], ["O", "2i", 0.0339, 0.1896, 0.3249], ["O", "2i", 0.3323, 0.6588, 0.7463], ["O", "2i", 0.4565, 0.0529, 0.6351], ["N", "2i", 0.1907, 0.2259, 0.8707], ["N", "2i", 0.2378, 0.1308, 0.4828], ["S", "2i", 0.4909, 0.6835, 0.8534]]}}, "values": {"formation_energy_eV_per_atom": -0.28, "energy_above_hull_meV_per_atom": 201, "cohesive_energy_eV_per_atom": 4.67, "band_gap_eV": 3.09, "gap_is_direct": false, "least_direct_gap_eV": 3.11, "density_g_per_cm3": 1.49, "volume_Å3_per_atom": 9.44, "magnetic_order": "none", "covalent_groups_of_non_metals_per_formula_unit": {"C7H6N2O2": 1, "C2H6OS": 1}, "dimensions_of_bonding": 0, "is_polar": false, "nearest_neighbours_Å": {"H–O": 1.03, "H–N": 1.04, "C–H": 1.08, "C–N": 1.16, "C–O": 1.24, "C–C": 1.39, "O–S": 1.52}, "neighbours": {"C1 and C8": "1 O at 1.24 to 1.31 Å, 1 N at 1.35 to 1.39 Å and 1 C at 1.39 to 1.43 Å", "C2 and C4": "3 C at 1.39 to 1.49 Å", "C3": "1 H at 1.08 Å and 2 C at 1.39 Å (C–C–C 119°)", "C5": "1 N at 1.16 Å and 1 C at 1.41 Å (N–C–C 179°)", "C6": "3 H at 1.09 Å and 1 C at 1.49 Å", "C7 and C9": "3 H at 1.09 Å and 1 S at 1.79 Å", "H1": "1 O at 1.03 Å, facing 1 O at 1.50 Å (O–H···O 173°)", "H2, H3, H4, H5, H6, H7, H9, H10, H11 and H12": "1 C at 1.08 to 1.09 Å", "H8": "1 N at 1.04 Å, facing 1 O at 1.70 Å (N–H···O 176°)", "O1": "1 H at 1.03 Å and 1 C at 1.31 Å", "O2": "1 H at 1.50 Å (bonded to another atom) and 1 S at 1.52 Å", "O3": "1 C at 1.24 Å", "N1": "1 C at 1.16 Å", "N2": "1 H at 1.04 Å and 2 C at 1.35 and 1.39 Å (C–N–C 124°)", "S": "1 O at 1.52 Å and 2 C at 1.79 Å"}, "lowest_mixture_of_other_formulas": [{"formula": "C", "share_of_atoms": 0.321}, {"formula": "(NH4)2S", "space_group": "Fm-3m", "share_of_atoms": 0.238, "formation_energy_eV_per_atom": -0.377, "structure_is_from": "OQMD"}, {"formula": "(NH4)2CO3·H2O", "space_group": "Pnma", "share_of_atoms": 0.21, "formation_energy_eV_per_atom": -0.855, "structure_is_from": "OQMD"}, {"formula": "H2O", "space_group": "R-3", "share_of_atoms": 0.185, "formation_energy_eV_per_atom": -1.067, "structure_is_from": "the Materials Project"}, {"formula": "(NH4)2S5", "space_group": "P2_1/c", "share_of_atoms": 0.046, "formation_energy_eV_per_atom": -0.3, "structure_is_from": "the Materials Project"}], "energy_above_that_mixture_meV_per_atom": 201}, "measured": ["Measured at 173 K: a = 5.306 Å, b = 8.446 Å, c = 12.146 Å, α = 91.81°, β = 92.98° and γ = 94.58° (Gerhardt and Bolte, Acta Crystallographica C, 2015; COD 2019746). The relaxed volume is 5.8% smaller. In the measured cell, the relaxed fractional coordinates put every atom but H within 0.18 Å of its measured place, and every H within 0.28 Å. A measured place of H is often rough, above all where it was found with X-rays, which hardly see H and put it too near the atom that it is bonded to."], "notes_on_the_results": {"notes": ["DFT reaches this structure both by itself and after a learned potential has taken the relaxation's first steps. No distortion of lower symmetry was looked for, except any that an order of spins or orbitals brings, so the crystal may be unstable against one.", "Its volume ends 6% smaller than in the measured structure from which it began. The calculation leaves out thermal and zero-point expansion.", "The strongest bonds, judged by their lengths, form separate C₇H₆O₂N₂ and C₂H₆OS groups, and the shortest contact between those is H–O at 1.50 Å. Between atoms other than H it is O–O at 2.52 Å.", "No moments survive from a start with parallel spins.", "The band gap is indirect, from a point near k = (0.17, 0.04, −0.08) to the zone-boundary point k = (0.5, 0, −0.5). The least direct gap lies at the zone-boundary point k = (0.5, 0, −0.5). Here k is in the reciprocal axes of the conventional cell."]}, "run_times": {"relaxation_and_ground_state": ["The learned potential PET-MAD, first guess at the structure, which DFT may not use (54 atoms): 25 s on 4 vCPUs (Intel Xeon).", "r²SCAN+rVV10 single point, 2 runs (54 atoms, 20 k-points, spin-polarised): 9 to 10 s each on 16 vCPUs (AMD EPYC).", "r²SCAN+rVV10 relaxation, 5 runs (54 atoms): from 8 s (24 k-points, 2 steps) to 32 s (84 k-points, 2 steps) on 16 vCPUs (AMD EPYC), summing to 1.7 min.", "r²SCAN+rVV10 single point with band energies, 3 runs (54 atoms, 24 k-points): from 6 s (bands at 15 k-points) to 14 s (bands at 82 k-points) on 16 vCPUs (AMD EPYC), summing to 31 s.", "Together these used 42 vCPU-minutes."]}}